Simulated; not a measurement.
{"formula": "Pr4V5Si4O22", "space_group": "P-1", "property": "refractive index and optical absorption", "method": {"name": "r²SCAN+U by independent particles, moved to HSE06's gap, without excitons, local fields, phonons or spin–orbit coupling", "program": "our DFT code", "known_error": "We have no test on magnets or with 4f electrons held in the core, and in our tests on 54 other crystals with direct gaps over 1.2 eV, it missed the refractive index measured below the gap by 3% on average."}, "notes": ["HSE06 can hold up moments and open a false gap in a compound that is really a metal, as many with one d electron or a mixed valence are.", "The onsets share the error of HSE06's gap. In our tests on seven magnetic oxides of Ti or V, HSE06's gap was 0.9 to 2.2 eV wider than the measured one.", "Coordinates of k are in the reciprocal axes of the conventional cell.", "The remaining notes are on the crystal's structure and ground state.", "Pr is calculated as trivalent, with its 4f electrons held in the core, so their moment and levels are left out. Its PAW file is pslibrary's, regenerated with an added f projector that was set by agreement with VASP.", "Pr's filled 4f level can really lie above the anions' bands, and narrow the gap greatly.", "In our tests on oxides, the gap in r²SCAN with a U missed measured ones by 0.5 eV on average, and was about as often too wide as too narrow.", "r²SCAN+U can choose the wrong magnetic order, or give one to a crystal that really has none.", "With a U, an order of the d orbitals can distort a crystal far more than it really does."], "caution": "Some of these results are doubtful; see the notes after them.", "structure": {"cell": {"a": 5.627, "b": 7.264, "c": 11.09, "alpha": 80.19, "beta": 89.73, "gamma": 67.57}, "sites": [["Pr", "2i", 0.1349, 0.713, 0.2573], ["Pr", "2i", 0.4182, 0.1446, 0.2516], ["V", "1a", 0, 0, 0], ["V", "1b", 0, 0, 0.5], ["V", "1c", 0, 0.5, 0], ["V", "1d", 0.5, 0, 0], ["V", "1e", 0.5, 0.5, 0], ["Si", "2i", 0.202, 0.5921, 0.73], ["Si", "2i", 0.3646, 0.2761, 0.5432], ["O", "2i", 0.0132, 0.4498, 0.1835], ["O", "2i", 0.0688, 0.8216, 0.6598], ["O", "2i", 0.1504, 0.6996, 0.0144], ["O", "2i", 0.2083, 0.1264, 0.5827], ["O", "2i", 0.238, 0.044, 0.8692], ["O", "2i", 0.2534, 0.4345, 0.637], ["O", "2i", 0.2725, 0.9567, 0.1287], ["O", "2i", 0.3206, 0.3772, 0.4023], ["O", "2i", 0.3327, 0.8492, 0.4092], ["O", "2i", 0.3605, 0.2871, 0.021], ["O", "2i", 0.4641, 0.5487, 0.8088]], "relaxed_in": "r²SCAN+U (U = 1 eV on V)", "starting_structure": "a calculated one from the Materials Project"}, "values": {"refractive_index_at_long_wavelengths": 2.31, "electronic_permittivity": 5.34, "refractive_index_at_589_nm": 1.86, "refractive_index_at_589_nm_by_polarisation": {"at 34° from b": 1.66, "at 12° from a": 1.98, "nearly perpendicular to the ab plane": 2.02}, "birefringence_at_long_wavelengths": 0.547, "birefringence_at_589_nm": 0.361, "abbe_number": null, "onset_of_direct_absorption_at_1_per_μm_eV": 1.32, "onset_above_band_gap_eV": 0.0, "onset_of_direct_absorption_at_10_per_μm_eV": 1.36, "direct_absorption_at_589_nm_per_μm": 11, "efficiency_of_an_ideal_solar_cell_0.5_μm_thick_by_direct_absorption_percent": 32.5}, "ground_state": {"method": "r²SCAN+U", "program": "our DFT code", "energy_above_hull_meV_per_atom": 0, "magnetic_order_without_4f_moments": "ferromagnetic", "kind_of_order_is_decided_in_this_method": false}, "notes_on_the_results": {"notes": ["Every transition is moved up by 0.91 eV, which makes the least direct gap 1.32 eV, as in HSE06. That is also its band gap, to within 0.02 eV.", "The transition across r²SCAN+U's least direct gap, at the zone-boundary point k = (0.5, 0.5, 0.5), is weak: its Kane energy 2|p|²/m is 0.25 eV, as a mean over polarisations. No transition at that point up to 3.0 eV higher has a mean Kane energy of 1 eV. But absorption is strong just above that gap, so the transition across the least direct gap doesn't describe the edge.", "Some polarisation reaches 1 per μm at 1.32 eV, and at 1.73 eV all of them do, a spread of 0.42 eV. The first polarisation lies at 7° from a and the last perpendicular to the ab plane, 88° apart.", "Up to 8 eV, the mean ε₂, smoothed by 0.1 eV, has a peak of 5.2 at 1.5 eV.", "Light of 589 nm lies above the direct gap, so the index there is the real part of a complex one, which we haven't tested and which can change fast with the wavelength. The mean index doesn't rise from 656 nm to 486, where it is 2.00 and 1.64, so it has no Abbe number.", "Sunlight (AM1.5G) offers 35.6 mA/cm² above the band gap of 1.31 eV, of which a film 500 nm thick on a mirror, with no reflection at its front, absorbs 34.7. With only the radiative loss of a perfect absorber with that gap, a film's efficiency would be 32.5%. That is as uncertain as the absorption near the edge.", "The shift exceeds the gap that it corrects, so the strength of the absorption near the edge is uncertain. Where that absorption is strong, the index is uncertain too, even at long wavelengths. In a magnet one shift for all transitions is crude, and those within an ion's own shell, which colour many such crystals, are missing. The 4f electrons of Pr are held in the core, so every transition from or to them is missing, and the real crystal can absorb light below these onsets.", "The remaining notes are on the crystal's structure and ground state.", "The crystal's relaxation began in space group C2/m with 35 atoms in the primitive cell, and didn't keep that symmetry.", "The magnetic order is undecided, since the lowest states are too close to rank with confidence."]}, "run_times": {"this_property": ["Our DFT code, HSE06 single point with band energies (35 atoms, 18 k-points, bands at 9 k-points, spin-polarised): 32 min on 16 vCPUs (AMD EPYC).", "Our DFT code, r²SCAN+U single point with independent-particle optics (35 atoms, 128 k-points, 272 bands, k·p interpolation between the k-points, spin-polarised): 5.0 min on 16 vCPUs (AMD EPYC).", "Our DFT code, r²SCAN+U single point with independent-particle optics (35 atoms, 128 k-points, 1 k-point for the optics, 85 empty bands, spin-polarised): 4.5 min on 16 vCPUs (AMD EPYC).", "Together these used 11 vCPU-hours."]}}